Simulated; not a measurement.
{"formula": "K2CuRhBr6", "space_group": "Fm-3m", "property": "relaxed structure and formation energy", "method": {"name": "r²SCAN+rVV10", "program": "dft"}, "notes": ["A learned potential took the relaxation's first steps, and DFT finished it. No distortion of lower symmetry was looked for, except any that an order of spins or orbitals brings, so the crystal may be unstable against one.", "The hull is built from a list of measured and predicted phases of these elements, in the same method. Most of those were relaxed by a learned potential and then loosely by DFT, which in a few left the potential's cell as it was.", "In our tests the cohesive energies of 22 transition metals missed by 0.4 eV per atom on average, and a compound carries its elements' errors in proportion.", "The formation energy is relative to bcc K, fcc Cu, fcc Rh and solid Br₂.", "Our list of phases has no other structure of this formula, so none was compared.", "r²SCAN binds monovalent Cu in halides too weakly against divalent Cu and the metal, by 0.3 to 0.5 eV for each Cu atom in our tests against measurement. So it makes the real CuCl, CuBr and CuI unstable, and halides with less Cu too stable.", "r²SCAN+rVV10 puts Cu's and Ag's filled d levels too high, so such a compound's gap is typically 1 to 2 eV too narrow, and can close."], "caution": "Some of these results are doubtful; see the notes after them.", "structure": {"cell": {"a": 10.188}, "sites": [["K", "8c", 0.25, 0.25, 0.25], ["Cu", "4a", 0, 0, 0], ["Rh", "4b", 0.5, 0.5, 0.5], ["Br", "24e", 0.2533, 0, 0]], "relaxed_in": "r²SCAN+rVV10", "before_relaxation": {"source": "a calculated one from the Open Quantum Materials Database", "space_group": "Fm-3m", "cell": {"a": 10.345}, "sites": [["K", "8c", 0.25, 0.25, 0.25], ["Cu", "4a", 0, 0, 0], ["Rh", "4b", 0.5, 0.5, 0.5], ["Br", "24e", 0.2539, 0, 0]]}}, "values": {"formation_energy_eV_per_atom": -1.041, "energy_above_hull_meV_per_atom": 47, "cohesive_energy_eV_per_atom": 3.11, "band_gap_eV": 0.3, "gap_is_direct": false, "least_direct_gap_eV": 0.39, "density_g_per_cm3": 4.55, "volume_Å3_per_atom": 26.44, "magnetic_order": "none", "dimensions_of_bonding": 3, "is_polar": false, "nearest_neighbours_Å": {"Rh–Br": 2.51, "Cu–Br": 2.58, "K–Br": 3.6}, "neighbours": {"K": "12 Br at 3.60 Å [KBr₁₂ cuboctahedron]", "Cu": "6 Br at 2.58 Å [CuBr₆ octahedron]", "Rh": "6 Br at 2.51 Å [RhBr₆ octahedron]", "Br": "1 Rh at 2.51 Å, 1 Cu at 2.58 Å (Rh–Br–Cu 180°) and 4 K at 3.60 Å"}, "lowest_mixture_of_other_formulas": [{"formula": "K3RhBr6", "space_group": "P2_1/c", "share_of_atoms": 0.667, "formation_energy_eV_per_atom": -1.413, "structure_is_by_analogy": true}, {"formula": "Cu3Br4", "space_group": "P-43m", "share_of_atoms": 0.175, "formation_energy_eV_per_atom": -0.405, "structure_is_from": "OQMD"}, {"formula": "RhBr3", "space_group": "C2/m", "share_of_atoms": 0.133, "formation_energy_eV_per_atom": -0.563, "structure_is_from": "the Materials Project"}, {"formula": "Cu", "share_of_atoms": 0.025}], "energy_above_that_mixture_meV_per_atom": 47}, "notes_on_the_results": {"notes": ["With a gap as narrow as this crystal's, r²SCAN+rVV10 can put the wrong valley lowest, as it does in Ge.", "Through its 6 Br, Cu shares corners with 6 Rh. Through its 6 Br, Rh shares corners with 6 Cu. That count leaves out K.", "No moments survive from a start with parallel spins.", "The band gap is indirect, from L to X. The least direct gap lies at X."], "on_the_method": {"known_error": "On compounds with a large volume per atom in our tests, it missed measured formation enthalpies by 0.06 eV per atom and volumes by 1.7% on average. Its competing phases and elements may have used any of our builds. Put on one zero, their energies agreed within 0.13 meV per atom in nine of ten, but about one magnetic run in fifty ended in another state."}}, "run_times": {"relaxation_and_ground_state": ["The learned potential PET-MAD, first guess at the structure, which DFT may not use (10 atoms): 8 s on 4 vCPUs (Intel Xeon).", "r²SCAN+rVV10 single point, 5 runs (10 atoms): from 8 s (4×4×4 k-mesh, light settings) to 13 s (4×4×4 k-mesh, spin-polarised) on 4 vCPUs (Intel Xeon), summing to 51 s.", "r²SCAN+rVV10 relaxation (10 atoms, 4×4×4 k-mesh, 5 steps): 9 s on 4 vCPUs (Intel Xeon).", "r²SCAN+rVV10 single point with band energies, 4 runs (10 atoms, 5×5×5 k-mesh): from 8 s (bands at 20 k-points) to 11 s (bands at 6 k-points) on 4 vCPUs (Intel Xeon), summing to 40 s.", "Together these used 7.2 vCPU-minutes."]}}